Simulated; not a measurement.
{"formula": "La2AgAuSi2", "space_group": "P-6m2", "property": "band gap", "method": {"name": "HSE06, without phonons or spin–orbit coupling", "program": "dft", "known_error": "In our tests HSE06 closed several narrow gaps, of up to 0.3 eV, and an optical one of 0.75 eV. A zero can also be false where the real crystal has a lower symmetry."}, "values": {"band_gap_eV": 0.0, "band_gap_with_spin_orbit_eV": null}, "structure": {"cell": {"a": 4.417, "c": 8.357}, "sites": [["La", "2g", 0, 0, 0.2508], ["Ag", "1c", "1/3", "2/3", 0], ["Au", "1f", "2/3", "1/3", 0.5], ["Si", "1d", "1/3", "2/3", 0.5], ["Si", "1e", "2/3", "1/3", 0]], "relaxed_in": "r²SCAN", "starting_structure": "a calculated one from the Open Quantum Materials Database"}, "ground_state": {"method": "r²SCAN", "program": "dft", "energy_above_hull_meV_per_atom": 4, "band_gap_eV": 0.0, "band_gap_with_spin_orbit_eV": 0.0, "magnetic_order": "none"}, "notes_on_the_results": {"notes": ["HSE06 with spin–orbit coupling wasn't run, since so plain a metal would have no gap with it either.", "The remaining notes are on the crystal's structure and ground state.", "The crystal's relaxation began in space group P3m1 with 6 atoms in the primitive cell, and ended within 0.03 Å of the higher symmetry of space group P-6m2."]}, "run_times": {"this_property": ["HSE06 single point with band energies (6 atoms, 144 k-points, bands at 3 k-points): 30 s on 16 vCPUs (AMD EPYC)."]}}